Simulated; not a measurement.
{"formula": "Zr2AuAl2", "space_group": "C2/m", "property": "plasma frequency and Fermi velocity", "method": {"name": "r²SCAN", "program": "The DFT code and BoltzTraP2 26.3.1", "known_error": "In our tests on 28 metals, its plasma frequencies missed the measured ones by 13% in the median and were mostly too high, most of all in the magnets Fe and FeSn, at 1.7 and 2.6 times the measured."}, "notes": ["BoltzTraP2 interpolated the bands from 295 irreducible k-points. The sums over the Fermi surface are at 300 K, without spin–orbit coupling. The plasma frequency is Drude's, unscreened. All electrons are taken to have one mean free path λ, which isn't calculated. Correlations that make electrons heavier are left out."], "caution": "The crystal's structure or ground state is in some doubt; see the notes after the results.", "values": {"plasma_frequency_eV": 3.03, "rms_fermi_velocity_1e5_m_per_s": 4.1, "resistivity_times_mean_free_path_1e-16_ohm_m2": 22.7, "lowest_plasma_frequency_eV": 2.75, "highest_plasma_frequency_eV": 3.5, "resistivity_times_mean_free_path_along_best_axis_1e-16_ohm_m2": 17.3, "resistivity_times_mean_free_path_along_worst_axis_1e-16_ohm_m2": 28.3}, "structure": {"cell": {"a": 10.306, "b": 4.2, "c": 9.914, "beta": 116.74}, "sites": [["Zr", "4i", 0.0067, 0, 0.1823], ["Zr", "4i", 0.1796, 0, 0.5973], ["Au", "4i", 0.2832, 0, 0.1613], ["Al", "4i", 0.359, 0, 0.9401], ["Al", "4i", 0.4676, 0, 0.6133]], "relaxed_in": "r²SCAN", "starting_structure": "a calculated one from the Alexandria database"}, "ground_state": {"method": "r²SCAN", "program": "dft", "energy_above_hull_meV_per_atom": 33, "magnetic_order": "none"}, "notes_on_the_results": {"notes": ["The plasma frequency is 3.50 eV at 11° from [10−1], 2.78 at 9° from [101] and 2.75 along b, with a root mean square of 3.03. On their own k-mesh, these sums have 0.40 states per eV and atom at the Fermi level.", "The resistivity times λ is 17.3 × 10⁻¹⁶ Ω m² at 19° from c, 25.8 at 19° from the normal to the bc plane and 28.3 along b, with a harmonic mean of 22.7.", "The remaining notes are on the crystal's structure and ground state.", "Another structure of this formula, one from OQMD in space group P4/mbm, lies 26 meV per atom below the crystal."]}, "run_times": {"this_property": ["r²SCAN single point with band energies, 3 runs (10 atoms, 240 k-points): from 10 s (bands at 128 k-points) to 15 s (bands at 295 k-points) on 16 vCPUs (AMD EPYC), summing to 39 s.", "BoltzTraP2, band interpolation and Boltzmann transport, 2 runs (10 atoms, 6 bands): 2 s (128 irreducible k-points) and 3 s (295 irreducible k-points) on 4 vCPUs (Intel Xeon).", "Together these used 11 vCPU-minutes."]}}